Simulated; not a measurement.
{"formula": "GaSbS", "space_group": "Cmc2_1", "property": "Mössbauer parameters", "of": {"nucleus": "121Sb"}, "method": {"name": "r²SCAN+rVV10", "program": "dft", "known_error": "In our tests its isomer shifts missed 16 measured ones by 0.5 mm/s on average, and its quadrupole couplings missed 83 measured ones of various elements, three of them Sb's, by 10% in the median."}, "notes": ["The parameters are for atoms at rest. Velocities are for the γ ray of 37.13 keV. The coupling is eQVzz, for the ground level's tabulated quadrupole moment Q of −543 mb (Stone, IAEA, INDC(NDS)-0833, 2021).", "The isomer shift is against InSb, from the density at the nucleus by a straight line that is fitted to the measured shifts of 16 sites. In our tests that line put InSb itself at +0.47 mm/s, and not at zero. How well it ranks similar crystals hasn't been tested.", "Spin–orbit coupling is left out, which can move the gradients at and beside Sb. In our tests it moved some heavy elements' by next to nothing, and Bi's in Bi₂Se₃ by over half."], "caution": "Some of these results are doubtful; see the notes after them.", "structure": {"cell": {"a": 3.425, "b": 14.968, "c": 5.945}, "sites": [["Ga", "4a", 0, 0.1912, 0], ["Sb", "4a", 0, 0.0158, 0.0378], ["S", "4a", 0, 0.2159, 0.6046]], "relaxed_in": "r²SCAN+rVV10", "starting_structure": "a calculated one from the Alexandria database"}, "values": {"sites": {"Sb": {"isomer_shift_mm_per_s": -2.65, "quadrupole_coupling_mm_per_s": 5.02, "Vzz_1e21_V_per_m2": -11.4, "asymmetry": 0.64, "Vzz_axis": "towards a neighbouring Ga"}}}, "ground_state": {"method": "r²SCAN+rVV10", "program": "dft", "energy_above_hull_meV_per_atom": 98, "magnetic_order": "none"}, "notes_on_the_results": {"notes": ["At Sb, a coarser mesh of k-points changes the quadrupole coupling by 0.34 mm/s.", "By Löwdin's projections, Sb's valence shell holds 1.74 s and 3.18 p electrons, of which the p orbital along the axis of Vzz holds 1.10 electrons, and the two across it 1.04 each on average. These counts move charge from anions to cations, so they compare only between sites with like neighbours, and to about 0.03 electron. In our tests an imbalance of under 0.2 electron followed the gradient poorly. In a few test crystals an s electron was worth about −19 mm/s of shift, and a p electron +1."]}, "run_times": {"this_property": ["r²SCAN+rVV10 single point with electric field gradients, 2 runs (6 atoms): 10 s (1,440 k-points) and 18 s (2,688 k-points) on 16 vCPUs (AMD EPYC).", "r²SCAN+rVV10 single point (6 atoms, 756 k-points): 34 s on 4 vCPUs (AMD EPYC).", "Together these used 9.7 vCPU-minutes."]}}